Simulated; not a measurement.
{"formula": "CoPd2", "space_group": "C2/m", "property": "magnetic ground state among collinear orders", "method": {"name": "r²SCAN", "program": "dft", "known_error": "On metals of V to Ni other than oxides and halides in our tests, it told rightly whether a magnet has a net moment or is an antiferromagnet in 82 of 96, made strong magnets' net moments 14% too large on average, and gave moments to 13 of 22 that have no magnetic order. Its competing phases and elements may have used one too. Put on one zero, their energies agreed within 0.13 meV per atom in nine of ten, but about one magnetic run in fifty ended in another state."}, "notes": ["The moments are spins alone, and a site's is that within a sphere whose radius is about 0.4 of its atom's shortest bond.", "A label such as Pd1 counts that element's sites, in the structure's order.", "Moments that are too large can reverse the polarisation's sign, as they do in iron.", "r²SCAN puts the magnetic metals Cr, Fe and Co too low in energy beside many of their compounds, so one that has been made can seem unstable, most of all where that element is among its competing phases.", "In our tests r²SCAN made most magnetic metals' net moments too large, a few by over half. A weak moment can be several times too large, and even a large one may not be real."], "caution": "Some of these results are doubtful; see the notes after them.", "structure": {"cell": {"a": 10.216, "b": 2.736, "c": 6.204, "beta": 106.54}, "sites": [["Co", "4i", 0.1592, 0, 0.0309], ["Pd", "4i", 0.1846, 0, 0.6347], ["Pd", "4i", 0.4736, 0, 0.741]], "relaxed_in": "r²SCAN", "starting_structure": "a calculated one from the Alexandria database"}, "values": {"magnetic_order": "ferromagnetic", "kind_of_order_is_decided_in_this_method": true, "net_moment_μB_per_formula_unit": 2.73, "magnetisation_T": 0.77, "site_moments_μB": {"Co": 2.26, "Pd1": 0.29, "Pd2": 0.3}, "spin_polarisation_at_fermi_level_percent": -66, "list_of_orders": [{"order": "parallel spins", "energy_meV_per_magnetic_atom": 0}, {"order": "spins opposed in none of the Co–Co pairs at 2.42 Å, none at 3.17 Å and half at 5.75 Å", "energy_meV_per_magnetic_atom": 17.9}, {"order": "spins opposed in none of the Co–Co pairs at 2.42 Å, none at 3.17 Å and all at 5.75 Å", "energy_meV_per_magnetic_atom": 30}, {"order": "spins opposed in none of the Co–Co pairs at 2.42 Å, all at 3.17 Å and none at 5.75 Å", "energy_meV_per_magnetic_atom": 68}, {"order": "spins opposed in all of the Co–Co pairs at 2.42 Å, none at 3.17 Å and none at 5.75 Å", "energy_meV_per_magnetic_atom": 241}]}, "ground_state": {"method": "r²SCAN", "program": "dft", "energy_above_hull_meV_per_atom": 30}, "notes_on_the_results": {"notes": ["By their coarse meshes of k-points, the list's energies can be several meV off.", "The polarisation is averaged over about 0.1 eV, and is negative since it favours the minority spin.", "The crystal lies 30 meV per atom above another structure of this formula, one from Alexandria in space group I4/mmm.", "This is the lowest state found from 15 collinear starts. The list's distances and energies, per Co, are from rougher runs with fewer k-points, on the structure relaxed from parallel spins. With the two compared states relaxed and with the full k-points, the best other state of short period lies 32 meV per Co higher. An order that turns over less often, as with two layers up and two down, lies closer to parallel spins, at +17.4 meV per Co with the full k-points, but isn't counted as the best other state. The list leaves out further states, from +72 up."]}}